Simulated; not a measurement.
{"formula": "BiCrGeO6", "space_group": "P4_2nm", "property": "Bader charges", "method": {"name": "r²SCAN+U (U = 1 eV on Cr), with Bader's analysis of the density", "program": "our DFT code", "known_error": "In our tests on over 100 crystals, our DFT code's and VASP's mean charges of an element differed by 0.01 e in the median, and by about 0.3 e at most, in perchlorates, where our DFT code's match a calculation with all the electrons."}, "notes": ["A Bader charge is not an oxidation state: in a salt it's usually smaller, and in an alloy it also counts how the atoms share the space.", "Our own script averages the atoms' charges, and gives any maximum of the density on a bond between two like atoms of a non-metal or metalloid to those atoms.", "The values leave out spin–orbit coupling.", "The remaining notes are on the crystal's structure and ground state.", "In our tests on oxides, the gap in r²SCAN with a U missed measured ones by 0.5 eV on average, and was about as often too wide as too narrow.", "r²SCAN+U can choose the wrong magnetic order, or give one to a crystal that really has none."], "values": {"mean_charges_e": {"Bi": 2.66, "Cr": 1.94, "Ge": 2.56, "O": -1.19}, "mean_basin_volumes_Å3": {"Bi": 12.3, "Cr": 7.7, "Ge": 6.2, "O": 12.0}}, "structure": {"cell": {"a": 4.622, "c": 9.208}, "sites": [["Bi", "2a", 0, 0, 0], ["Cr", "2a", 0, 0, 0.3327], ["Ge", "2a", 0, 0, 0.6667], ["O", "4c", 0.1795, 0.1795, 0.5056], ["O", "4c", 0.1956, 0.1956, 0.8194], ["O", "4c", 0.206, 0.206, 0.1741]], "relaxed_in": "r²SCAN+U (U = 1 eV on Cr)", "starting_structure": "a calculated one from the Alexandria database"}, "ground_state": {"method": "r²SCAN+U", "program": "our DFT code", "energy_above_hull_meV_per_atom": 97, "magnetic_order": "antiferromagnetic"}, "run_times": {"this_property": ["Our DFT code, r²SCAN+U single point with Bader charges (18 atoms, 192 k-points, spin-polarised): 28 s on 16 vCPUs (AMD EPYC)."]}}